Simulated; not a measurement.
{"formula": "Rb2AgRhF6", "space_group": "Fm-3m", "property": "effective masses", "method": {"name": "r²SCAN without spin–orbit coupling or phonons, as the bare bands' conductivity masses, averaged over each edge's carriers at 300 K", "program": "The DFT code and BoltzTraP2 26.3.1"}, "notes": ["The distance to the next band is the least at one k-point, among the states within 0.1 eV of the edge.", "Spin–orbit coupling splits a degenerate valence top, and in our tests on nine cubic crystals made the holes' density-of-states mass 1.8 times lighter.", "The remaining notes are on the crystal's structure and ground state.", "r²SCAN puts Cu's and Ag's filled d levels too high, so such a compound's gap is typically 1 to 2 eV too narrow, and can close."], "caution": "Some of these results are doubtful; see the notes after them.", "values": {"electron_mass_mₑ": 1.0, "electron_density_of_states_mass_mₑ": 2.1, "effective_density_of_conduction_states_at_300_K_per_cm3": 7.7e+19, "conduction_bottom_at": "X", "distance_to_the_next_conduction_band_eV": 1.01, "hole_mass_mₑ": 20, "hole_density_of_states_mass_mₑ": 30, "effective_density_of_valence_states_at_300_K_per_cm3": 4.2e+21, "valence_top_at": "Γ", "distance_to_the_next_valence_band_eV": 0.0}, "structure": {"cell": {"a": 8.677}, "sites": [["Rb", "8c", 0.25, 0.25, 0.25], ["Ag", "4a", 0, 0, 0], ["Rh", "4b", 0.5, 0.5, 0.5], ["F", "24e", 0.2703, 0, 0]], "relaxed_in": "r²SCAN", "starting_structure": "a calculated one from the Materials Project"}, "ground_state": {"method": "r²SCAN", "program": "dft", "energy_above_hull_meV_per_atom": 0, "magnetic_order": "none"}, "notes_on_the_results": {"notes": ["Three bands meet at the valence top, to within 5 meV.", "The gap of these bands, 2.02 eV, is well under HSE06's with spin–orbit coupling, 3.65, but HSE06 can overstate the gaps of such compounds, so either may be the nearer."], "on_the_method": {"known_error": "We have no test on bands as narrow as its holes', whose masses depend strongly on the functional, and whose real carriers often hop as small polarons."}}, "run_times": {"this_property": ["r²SCAN single point with band energies, 3 runs (10 atoms, 4×4×4 k-mesh): from 9 s (bands at 20 k-points) to 29 s (bands at 106 k-points) on 4 vCPUs (Intel Xeon), summing to 52 s.", "r²SCAN single point with band energies, 2 runs (10 atoms, 4×4×4 k-mesh, bands at 320 k-points): 13 to 17 s each on 16 vCPUs (Intel Xeon).", "BoltzTraP2, band interpolation and Boltzmann transport (10 atoms, 6 bands, 140 irreducible k-points): 6 s on 4 vCPUs (Intel Xeon).", "Together these used 12 vCPU-minutes."]}}